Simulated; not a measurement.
{"formula": "Na2InAlS4", "space_group": "I-4", "property": "spin–orbit splittings at the band edges", "method": {"name": "r²SCAN with spin–orbit coupling", "program": "dft", "known_error": "In our tests on 11 semiconductors with no atom heavier than tellurium, r²SCAN's split-off energies were typically 5% under the measured ones (in Carrier and Wei, arXiv:cond-mat/0403409), while its gaps are usually too narrow, and its spin splittings have had only one test against measurement (Sakano et al., arXiv:1205.3005)."}, "notes": ["The bands, and so the gap, were made self-consistent with spin–orbit coupling, with no atom moved.", "The remaining notes are on the crystal's structure and ground state.", "The gap in r²SCAN+rVV10 is typically 20 to 30% too narrow, by our tests."], "values": {"r²SCAN_gap_without_the_coupling_eV": 3.26, "r²SCAN_gap_with_the_coupling_eV": 3.26, "valence_top_at": "Γ", "conduction_bottom_at": "Γ", "valence_spin_splitting_meV": 0, "valence_spin_splitting_coefficient_α_eV_Å": "under 0.05", "conduction_spin_splitting_meV": 0, "conduction_spin_splitting_coefficient_α_eV_Å": "under 0.05"}, "structure": {"cell": {"a": 6.412, "c": 9.293}, "sites": [["Na", "2a", 0, 0, 0], ["Na", "2c", 0, 0.5, 0.25], ["In", "2b", 0, 0, 0.5], ["Al", "2d", 0, 0.5, 0.75], ["S", "8g", 0.1995, 0.266, 0.6326]], "relaxed_in": "r²SCAN+rVV10", "starting_structure": "a calculated one, made by putting other elements into a structure from the Materials Project or the Crystallography Open Database and relaxing it with the learned potential PET-OMat"}, "ground_state": {"method": "r²SCAN+rVV10", "program": "dft", "energy_above_hull_meV_per_atom": 36, "magnetic_order": "none"}, "notes_on_the_results": {"notes": ["Without the coupling, neither edge is a threefold level that lies clear of the other bands, so no split-off energy is given.", "Spins at the valence edge: the band's two branches lie within 1 meV of each other. Near Γ they have no splitting that is linear in k, or one with a coefficient under 0.05 eV Å. The fit gives about 0.018, which is too small to be resolved here.", "Spins at the conduction edge: the band's two branches lie within 1 meV of each other. Near Γ they have no splitting that is linear in k, or one with a coefficient under 0.05 eV Å."]}, "run_times": {"this_property": ["r²SCAN single point, 2 runs (8 atoms): 3 s (4×4×4 k-mesh) and 11 s (6×6×6 k-mesh) on 4 vCPUs.", "r²SCAN single point with band energies, 2 runs (8 atoms, 4×4×4 k-mesh): 6 s (bands at 3 k-points) and 16 s (bands at 62 k-points) on 4 vCPUs (AMD EPYC).", "r²SCAN+SOC single point with band energies (8 atoms, 4×4×4 k-mesh, with a search for the band edges over many further k-points): 13 s on 16 vCPUs (AMD EPYC).", "Together these used 5.9 vCPU-minutes."]}}